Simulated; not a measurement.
{"formula": "MgAu6Zn5", "space_group": "Immm", "property": "optical response and colour of a metal", "method": {"name": "r²SCAN", "program": "dft", "known_error": "In our tests on 21 metals, its reflectance near 633 nm missed the measured one by 4 percentage points in the median, but by 19 to 28 in copper, TiN and AuAl₂, and in an earlier test by 38 in VN."}, "notes": ["The spectrum is that of independent particles, without local fields or spin–orbit coupling. The free electrons' damping isn't calculated, but taken as 0.1 eV. The transitions between bands are smeared by 0.1 eV, and their lifetimes, which would smooth peaks and dips, are left out.", "A reflectance is a flat surface's at normal incidence, and the colour is that of its mirror reflection in daylight. They and ε are means over polarisations. The film is free-standing and has that mean ε, and the sunlight is AM1.5G. The sphere is far smaller than the wavelength, and a value for a range is a mean over photon energy. The dip is the lowest clear local minimum from 390 to 750 nm, and its place is only rough.", "r²SCAN puts the filled d bands of Au too high, so any transitions from them begin too low, in a true metal by some tenths of an eV.", "The lowest plasmon is taken as the first energy at which ε₁ rises through zero with an ε₂ under 2, or under 5 if that zero is sharp."], "values": {"unscreened_plasma_energy_of_free_electrons_eV": 8.34, "least_unscreened_plasma_energy_over_polarisations_eV": 7.91, "polarisation_of_plasmon_and_onset": "none, as they are those of the mean ε", "lowest_plasmon_eV": null, "interband_onset_eV": null, "reflectance_percent": {"450 nm": 77, "550 nm": 70, "633 nm": 70, "650 nm": 71}, "permittivity_at_633_nm": {"ε1": -14, "ε2": 16}, "dip_in_reflectance": {"wavelength_nm": 520, "reflectance_percent": 69}, "interband_ε2": {"0.5 eV": 63, "0.75 eV": 22, "1 eV": 20, "1.25 eV": 13, "1.5 eV": 9.3, "2 eV": 15, "3 eV": 6.2, "5 eV": 3.5}, "plasmonic_quality_−ε1/ε2_at_633_nm": 0.85, "colour_CIELAB": {"L*": 87, "a*": 2, "b*": -5, "C*": 5}, "sunlight_absorbed_by_an_opaque_piece_percent": 18, "daylight_through_a_10_nm_film_percent": 22, "width_of_hyperbolic_range_eV": 0.0, "absorption_of_a_small_sphere_in_water_um2_per_um3": {"400 to 700 nm": 12, "700 to 1350 nm": 2.0}, "mean_interband_ε2_from_800_to_2500_nm": 21}, "structure": {"cell": {"a": 4.458, "b": 6.42, "c": 13.33}, "sites": [["Mg", "2a", 0, 0, 0], ["Au", "4h", 0, 0.2396, 0.5], ["Au", "8l", 0, 0.2549, 0.1709], ["Zn", "2d", 0.5, 0, 0.5], ["Zn", "4i", 0, 0, 0.3327], ["Zn", "4j", 0.5, 0, 0.1596]], "relaxed_in": "r²SCAN", "starting_structure": "a calculated one from the Alexandria database"}, "ground_state": {"method": "r²SCAN", "program": "dft", "energy_above_hull_meV_per_atom": 8, "magnetic_order": "none"}, "notes_on_the_results": {"notes": ["The free electrons' plasma energy is 8.34 eV (8.6 along a, 8.5 along b and 7.9 along c). The mean ε₁ first rises through zero at 6.81 eV, but with an ε₂ of 3.2 that is too damped to count as a plasmon. With such a loss a zero counts only if its width is under a fifth of its energy, and this one's width is more than that energy. The mean ε has no plasmon up to 22 eV.", "Up to 8 eV, the mean ε₂ of the transitions between bands has a local peak of 16 at 2.1 eV. It is already over 1 at 0.3 eV, the lowest energy that is looked at, so no onset is given.", "Between 0.5 and 5 eV, a small sphere of it in water absorbs with its most prominent peak at 4.17 eV, where its cross-section for each volume is 138 μm² per μm³ and ε is −3.3 + 3.1i. The sphere's plasmon needs ε₁ near −3.5 and a small ε₂.", "From 6.77 eV to 6.84 eV, ε₁ is negative for one polarisation and positive for another. But to count as hyperbolic it has to be larger in size than ε₂ in both, and no such range is 0.05 eV wide. Within that stretch it comes nearest at 6.80 eV, where ε is 0.02 + 3.2i along a, −0.02 + 3.2i along b and −0.01 + 3.3i along c."]}, "run_times": {"this_property": ["r²SCAN single point with independent-particle optics (12 atoms, 320 k-points, 160-point k-mesh for the optics, 153 bands, k·p interpolation between the k-points): 2.9 min on 4 vCPUs (AMD EPYC)."]}}